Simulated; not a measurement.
{"formula": "Rb3CaZn2F9", "space_group": "P-3m1", "property": "spin–orbit splittings at the band edges", "method": {"name": "r²SCAN with spin–orbit coupling", "program": "dft", "known_error": "In our tests on 11 semiconductors with no atom heavier than tellurium, r²SCAN's split-off energies were typically 5% under the measured ones (in Carrier and Wei, arXiv:cond-mat/0403409), while its gaps are usually too narrow, and its spin splittings have had only one test against measurement (Sakano et al., arXiv:1205.3005)."}, "notes": ["The bands, and so the gap, were made self-consistent with spin–orbit coupling, with no atom moved.", "The crystal has an inversion, which with time reversal keeps every level twofold, so no band's spins are split.", "The remaining notes are on the crystal's structure and ground state.", "The gap of a halide in r²SCAN is typically 25 to 35% too narrow, by our tests."], "values": {"r²SCAN_gap_without_the_coupling_eV": 5.68, "r²SCAN_gap_with_the_coupling_eV": 5.67, "valence_top_at": "L", "conduction_bottom_at": "Γ", "valence_spin_splitting_meV": 0, "valence_spin_splitting_coefficient_α_eV_Å": 0, "conduction_spin_splitting_meV": 0, "conduction_spin_splitting_coefficient_α_eV_Å": 0}, "structure": {"cell": {"a": 5.953, "c": 7.316}, "sites": [["Rb", "1a", 0, 0, 0], ["Rb", "2d", "1/3", "2/3", 0.3269], ["Ca", "1b", 0, 0, 0.5], ["Zn", "2d", "1/3", "2/3", 0.8418], ["F", "3e", 0.5, 0, 0], ["F", "6i", 0.1744, 0.8256, 0.679]], "relaxed_in": "r²SCAN", "starting_structure": "a calculated one from the Alexandria database"}, "ground_state": {"method": "r²SCAN", "program": "dft", "energy_above_hull_meV_per_atom": 2, "magnetic_order": "none"}, "notes_on_the_results": {"notes": ["Without the coupling, neither edge is a threefold level that lies clear of the other bands, so no split-off energy is given."]}, "run_times": {"this_property": ["r²SCAN+SOC single point with band energies (15 atoms, 4×4×4 k-mesh, with a search for the band edges over many further k-points): 12 s on 16 vCPUs (Intel Xeon)."]}}